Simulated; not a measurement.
{"formula": "Zn2GaSiAs4", "space_group": "I-42m", "property": "electric field gradients and quadrupole couplings", "method": {"name": "r²SCAN", "program": "dft", "known_error": "In our tests on 74 crystals, 83 quadrupole couplings of various elements lay typically 10% from the measured ones, and within 25% four times in five, though small ones can be far off."}, "notes": ["The gradients are for atoms at rest. Vzz is the tensor's principal value of largest size. A coupling is the size of eQVzz/h, for the isotope's tabulated quadrupole moment Q (Stone, IAEA, INDC(NDS)-0833, 2021)."], "caution": "Some of these results are doubtful; see the notes after them.", "structure": {"cell": {"a": 5.486, "c": 11.639}, "sites": [["Zn", "4d", 0, 0.5, 0.25], ["Ga", "2a", 0, 0, 0], ["Si", "2b", 0, 0, 0.5], ["As", "8i", 0.243, 0.243, 0.3772]], "relaxed_in": "r²SCAN", "starting_structure": "a calculated one from the Alexandria database"}, "values": {"sites": {"Zn": {"Vzz_1e21_V_per_m2": -2.7, "asymmetry": 0.0, "isotope": "67Zn", "quadrupole_coupling_size_MHz": 7.97, "highest_NQR_line_MHz": 2.39}, "Ga": {"Vzz_1e21_V_per_m2": 0.4, "asymmetry": 0.0, "isotope": "69Ga", "quadrupole_coupling_size_MHz": 1.66, "highest_NQR_line_MHz": 0.831}, "Si": {"Vzz_1e21_V_per_m2": -0.18, "asymmetry": 0.0}, "As": {"Vzz_1e21_V_per_m2": 8.89, "asymmetry": 0.02, "Vzz_axis": "at 15° to its shortest bond (to Si)", "isotope": "75As", "quadrupole_coupling_size_MHz": 66.8, "highest_NQR_line_MHz": 33.4}}}, "ground_state": {"method": "r²SCAN", "program": "dft", "energy_above_hull_meV_per_atom": 50, "magnetic_order": "none"}, "notes_on_the_results": {"notes": ["Among the atoms of As, Vzz lies along 4 different directions.", "By Löwdin's projections, As's p orbital along the axis of Vzz holds 1.14 electrons, and the two across it 1.41 each on average. These counts move charge from anions to cations, so they compare only between sites with like neighbours, and to about 0.03 electron. In our tests such counts followed large changes of a gradient, but not always those of about 10%.", "At Zn, Ga and Si, a coarser mesh of k-points may change the gradient by up to a quarter, or by 0.04 × 10²¹ V/m² where it is small."]}, "run_times": {"this_property": ["r²SCAN single point with electric field gradients (8 atoms, 2,304 k-points): 22 s on 16 vCPUs (AMD EPYC).", "r²SCAN single point with electric field gradients (8 atoms, 1,024 k-points): 34 s on 4 vCPUs (AMD EPYC).", "r²SCAN single point (8 atoms, 600 k-points): 29 s on 4 vCPUs (AMD EPYC).", "Together these used 10 vCPU-minutes."]}}